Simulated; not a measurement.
{"formula": "Ag2CO3", "space_group": "P2_1/m", "property": "band gap's change with temperature", "method": {"name": "the non-adiabatic theory of Allen, Heine and Cardona, with r²SCAN's electrons and harmonic phonons from displaced atoms in a supercell", "program": "VASP 6.6.1, with our DFT code for the Born charges, the electronic permittivity and the expansion's effect on the gap; UPET 0.3.1 for the learned potentials; phonopy 4.13.0 to test the phonons; and our own scripts for the force constants, the longest polar waves, Fröhlich's estimate and the expansion", "known_error": "In our tests on tetrahedral group IV, III–V and II–VI semiconductors, 12 slopes near 300 K were typically 12% off measurement, mostly too gentle, and 15 zero-point shifts 40% off (most against the values in Miglio et al., arXiv:2011.12765), mostly too large in size, but other crystals may err far more: in LiH the method missed nearly all of the gap's measured fall from 0 to 300 K."}, "notes": ["The thermal expansion is by the quasi-harmonic approximation to first order, in the learned potential PET-OMAD, on a structure that the potential relaxed and DFT didn't. Its strains are put on the cell that is given, and DFT gives their effect on the gap.", "Such potentials' expansions are typically 10 to 20% off measurement, and sometimes far more, and they often err on which axis expands more.", "The phonons were calculated in one supercell, of 72 atoms and with one wave vector for its electrons, and interpolated to a mesh of 24×8×16, with a correction for longer polar waves.", "A broadening of the levels by 20 meV leaves the polar phonons' part of the slope unsure by about 20%, and usually too steep.", "Each shift, and each change of the cell, is from the static crystal, whose atoms are at rest. A band edge's shift is positive upward in energy. The edges' wave vectors are the ground state's, and a real or warm crystal may order its valleys otherwise. Excitons, spin–orbit coupling and the phonons' anharmonicity are left out.", "The real gap of some compounds of Ag widens with warming. If this is such a crystal, even the slope's sign may be wrong. After our tests, and with our DFT code, this method gave PbTe +0.03 meV/K in all and −0.08 at a fixed lattice, against a measured +0.3 to +0.5 (quoted in arXiv:1809.02643).", "Fröhlich's binding, αħω, is what the field of the polar phonons alone would give a carrier at its band edge, and is only for comparison. Its mass is the square of the mean of √m over directions and over the edge's bands, a polar phonon's energy from the edge.", "A band edge's k is in the reciprocal vectors of the cell that is given.", "The remaining notes are on the crystal's structure and ground state.", "r²SCAN puts Cu's and Ag's filled d levels too high, so such a compound's gap is typically 0.8 to 1.5 eV too narrow, and can close."], "caution": "Some of these results are doubtful; see the notes after them.", "values": {"slope_at_300_K_meV_per_K": null, "zero_point_shift_meV": null, "shift_at_300_K_meV": null}, "structure": {"cell": {"a": 3.181, "b": 9.642, "c": 4.904, "beta": 93.62}, "sites": [["Ag", "4f", 0.236, 0.0716, 0.2007], ["C", "2e", 0.797, 0.25, 0.7148], ["O", "2e", 0.9738, 0.25, 0.9603], ["O", "4f", 0.2906, 0.6348, 0.4068]], "relaxed_in": "r²SCAN", "starting_structure": "a measured one from the Crystallography Open Database"}, "ground_state": {"method": "r²SCAN", "program": "our DFT code", "energy_above_hull_meV_per_atom": 0, "band_gap_eV": 0.81, "magnetic_order": "none"}, "notes_on_the_results": {"notes": ["No value is given.", "In r²SCAN a phonon branch is imaginary or nearly so between the wave vectors that were calculated.", "Either the crystal is close to a distortion or the interpolation fails, and harmonic averages can't be trusted.", "The run's numbers follow all the same, and may be far off.", "At a fixed lattice, zero-point motion moves the valence edge (at the zone-boundary point k = (0, 0, 0.5)) by +118 meV and the conduction edge (at Γ) by −118, and so the gap by −236.", "At 300 K these are +158, −251 and −409 meV.", "For comparison, the long-range field of polar phonons alone would bind a hole by 124 meV (α = 5.5, with ⟨√m⟩² = 1.5 electron masses), and an electron by 90 meV (α = 3.9, with ⟨√m⟩² = 0.84 electron masses).", "That is Fröhlich's αħω, with ε∞ = 4.2, ε₀ = 12.2 and a mean polar phonon of 23 meV.", "The phonons' mean energy is 54 meV.", "The atoms' root mean square displacements along one axis at 0 and 300 K are, in pm: C 5.5 and 12.8; O 6.7 and 15.0; Ag 4.9 and 16.1.", "The expansion changes the volume by +0.64% at 0 K and +2.23% at 300 K, by which temperature it has changed a by +2.54%, b by +1.10% and c by −1.35%.", "That would move the gap by −12 meV at 0 K and −39 meV at 300 K, with a slope of −0.114 meV/K.", "A check by a second learned potential gave no usable result.", "At a fixed lattice, the gap changes by −0.800 meV/K near 300 K.", "With that expansion, which is itself unsure, the gap's shifts at 0 and 300 K would be −248 and −447 meV, with a slope of −0.914 meV/K.", "None of these shifts is settled.", "Halving that mesh moves the shifts at 0 and 300 K by 33 and 8 meV, and the slope by 0.11 meV/K.", "A hole couples so strongly that it may well trap itself, which this theory leaves out.", "Some phonons come out imaginary or next to zero from the interpolation, and the imaginary ones are left out.", "In VASP's runs for the vibrations, the gap between the wave vectors of the ground state's edges is 0.82 eV before any shift."]}, "run_times": {"this_property": ["Our DFT code, r²SCAN single point, 5 runs (12 atoms): from 13 s (96 k-points) to 43 s (252 k-points) on 4 vCPUs (Intel Xeon), summing to 2.1 min.", "Our DFT code, r²SCAN DFPT permittivity and Born charges with their ground state (12 atoms, 96 k-points, 384-point k-mesh for the field's response in a reduced basis): 3.0 min on 16 vCPUs (AMD EPYC).", "The learned potential PET-OMAD, relaxation, and quasi-harmonic phonons in supercells (12-atom unit cell): 3.1 min on 4 vCPUs (Intel Xeon).", "Our DFT code, r²SCAN single point with band energies, 4 runs (12 atoms, bands at 103 k-points): from 8 s (140 k-points) to 12 s (160 k-points) on 16 vCPUs, summing to 42 s.", "Our DFT code, r²SCAN single point with band energies, 3 runs (12 atoms, 160 k-points): from 24 s (bands at 16 k-points) to 27 s (bands at 40 k-points) on 4 vCPUs (Intel Xeon), summing to 77 s.", "The learned potential PET-MAD, relaxation, and quasi-harmonic phonons in supercells (12-atom unit cell): 4.0 min on 4 vCPUs (Intel Xeon).", "The learned potential PET-OMat, relaxation, and quasi-harmonic phonons in supercells (12-atom unit cell): 3.7 min on 4 vCPUs (AMD EPYC)."]}}